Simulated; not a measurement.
{"formula": "CsNaB2Cl8", "space_group": "P-3", "property": "band gap", "method": {"name": "HSE06, without phonons or spin–orbit coupling, but for the values that name the coupling", "program": "dft"}, "values": {"band_gap_eV": 7.48, "gap_type": "direct", "valence_top_at": "Γ", "conduction_bottom_at": "Γ", "least_direct_gap_eV": 7.48, "band_gap_with_spin_orbit_eV": 7.44}, "structure": {"cell": {"a": 6.093, "c": 9.121}, "sites": [["Cs", "1a", 0, 0, 0], ["Na", "1b", 0, 0, 0.5], ["B", "2d", "1/3", "2/3", 0.2489], ["Cl", "2d", "1/3", "2/3", 0.0454], ["Cl", "6g", 0.0343, 0.3876, 0.315]], "relaxed_in": "r²SCAN+rVV10", "starting_structure": "a calculated one from the Alexandria database"}, "ground_state": {"method": "r²SCAN+rVV10", "program": "dft", "energy_above_hull_meV_per_atom": 2, "band_gap_eV": 6.64, "magnetic_order": "none"}, "notes_on_the_results": {"notes": ["The gap with spin–orbit coupling is HSE06's, less the 0.04 eV that the coupling takes from the gap in r²SCAN on this structure."], "on_the_method": {"known_error": "In our tests on 19 halides to which it gave over 6 eV, HSE06 was 2 eV narrower than the measured gap on average."}}, "run_times": {"this_property": ["HSE06 single point with band energies (12 atoms, 18 k-points, bands at 4 k-points): 15 s on 16 vCPUs (Intel Xeon).", "r²SCAN single point, 2 runs (12 atoms): 5 s (144 k-points) and 6 s (36 k-points) on 4 vCPUs.", "r²SCAN single point with band energies, 4 runs (12 atoms, 36 k-points): from 4 s (bands at 10 k-points) to 12 s (bands at 39 k-points) on 4 vCPUs, summing to 27 s.", "r²SCAN+SOC single point with band energies (12 atoms, 36 k-points, with a search for the band edges over many further k-points): 40 s on 16 vCPUs (Intel Xeon).", "Together these used 17 vCPU-minutes.", "Of these, the runs added for a study of the band edges with spin–orbit coupling (methods run: r²SCAN, r²SCAN+SOC) used 13 vCPU-minutes.", "A calculation may also rest on runs that weren't added for it."]}}